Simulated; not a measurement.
{"film": "amorphous Ga–Zn oxide (Ga:Zn = 5:1)", "defect": "an added H₂ molecule", "series": "H₂ molecules in amorphous Ga–Zn oxide (Ga:Zn = 5:1), from site to site", "method": "Plane-wave PAW DFT in our DFT code, at the one k-point (¼, ¼, ¼) and at the film's own fixed lattice. r²SCAN found the structures, with the middle of a smooth cutoff at 330 eV in the searches and then at 540 eV. HSE06, DD-PBE0 and HISS are single points at those structures, at 510 eV. DD-PBE0 has 1/ε∞ = 0.309 of exact exchange, by the film's calculated ε∞, and HISS is a double range-separated hybrid. An even number of electrons was relaxed without spin, and then tested for a lower magnetic state in r²SCAN, but in the hybrids only at saddles with a narrow gap. \"HSE06, relaxed\" is no single point, but has each structure converged again in HSE06. At each charge DFT relaxed starting structures about the site, and for a full shell that stayed there a learned potential proposed more. The lowest form at the site was taken, which needn't be the lowest in the cell. Where hops were searched, it then settled, step by step, into any lower minimum that it reaches with its electrons kept, either over less than 0.2 eV or, if that minimum is no hop away, by a way no higher than its lowest hop. Values are for the settled form unless they say otherwise. Only intact H₂ was searched, and a split pair may lie lower. Its turning is treated as a harmonic vibration, which is crude in a wide void. A formation energy has the Fermi level at the conduction edge, counts O from ½O₂ and H from ½H₂ at rest, and has Kumagai and Oba's correction for a charge's images. A level (q/q′) is the Fermi level at which those charges tie. Levels are counted from the same method's conduction edge in the perfect cell, with its atoms at rest, so a negative one is in the gap and a positive one in the band. That edge is at Γ, from a 2×2×2 mesh. Electrons that spread over more than a quarter of the atoms are the band's, and give no value. Atoms' shares and charges, lengths and harmonic wavenumbers are r²SCAN's. A free energy adds the ideal gas and three modes for each atom that comes or goes, and no other change in the film's vibrations or edges. To see whether the glass itself had relaxed, each full shell's form was undone, with any missing O put back in the best of up to 25 holes. A form one hop away wasn't, and may include such a gain. It's the end of one of the lowest few hops, and others may end lower. In, Ga and Zn count as bonded to O within 2.65, 2.35 and 2.5 Å, and to H within 2.45, 2.2 and 2.25. A bond to O is broken or made if it passes that by 0.15 Å on both sides. Coordinates are in Å from the O, the vacant site, the H or the middle of two H.", "film's_making": "The film is modelled by 8 cubic, periodic and stoichiometric cells of 174 atoms, with no surface and no hydrogen of their own. A learned potential cooled each from a melt, at 10 K/ps from 1,900 to 700 K, at no pressure. r²SCAN relaxed the cells to zero pressure, though a cube keeps a shear stress of about 1 GPa, and aged them: it put a vacancy (neutral, and +2) or a proton at each O, or a hydride beside each metal atom, relaxed, undid that and relaxed again, and kept any form that was over 0.04 eV lower with no O–O or metal–metal bond. A wider search can still find lower ones. A sputtered or ALD film isn't made so, and its structure may differ.", "known_errors": "At 34 sites r²SCAN's search was repeated with twice the effort and another seed. Of their 60 forms, 49 kept their energy within 0.05 eV. Seven came out lower, by up to 0.4 eV (about 30% of r²SCAN's gap), and four higher, by up to 0.75. Forms in five compositions were relaxed again in cells eight times as large, in r²SCAN at the lower cutoff and with no new search. Some bare vacancies then gave their electrons to the band, and fell by 0.4 to 1.5 eV (30% of r²SCAN's gap or more), so the small cell can hold forms that a film wouldn't. They were all three neutral ones whose filled level lay within 0.3 eV of the conduction edge, three of 13 from there to 0.7, and seven of nine at +1 within 0.6, but none of 13 deeper forms. With electrons kept at the defect, 39 levels moved by 0.05 eV (root mean square; 4% of that gap), and 81 formation energies by 0.06, but 20 others, in which more than five atoms move over 0.5 Å, by 0.18 (15%). At the same structures, 16 r²SCAN levels differed in VASP by 0.04 eV, and 40 formation energies by 0.07 (root mean squares; 3 and 5% of the gap). From each method's conduction edge, 29 levels lay on average 0.57 eV higher in r²SCAN than in the RPA with G₀W₀'s edge, and 0.40 higher in HSE06 (19 and 14% of G₀W₀'s gap). DD-PBE0's and HISS's differed from the RPA's by 2 and 5% of it (root mean squares), though their gaps are 17% wider.", "lab_check": "We found no measured energy of H₂ in such a film, so that is unchecked. In crystalline ZnO, r²SCAN's harmonic H–H stretch was 1.4% under the one that measured lines imply.", "cell": {"atoms": "Ga60 Zn12 O102", "side_Å": 12.89, "film's_density_g/cm³": 5.2}, "site": "cell 2, site 107, an O that was chosen beside its cell's widest void", "cell's_gap_eV": {"r²SCAN": 2.14, "HSE06": 3.33, "DD-PBE0": 4.63, "HISS": 4.25, "HSE06, relaxed": 3.37}, "charges": [{"charge": "0", "starting_structures": "33, of which 4 went to another place or bonding", "hydrogen_is": "one H on metal and a hydroxyl", "hydrogen": [{"nearest_O_Å": 2.418, "its_metals": "Ga at 1.60 Å (4 O)", "other_H_Å": 1.528, "Bader_charge_e": -0.45}, {"nearest_O_Å": 0.988, "next_O_Å": 2.84, "between_those_O_Å": 3.53, "nearest_O's_metals": "Ga at 1.87 Å (4 O), Ga at 1.91 Å (4 O)", "other_H_Å": 1.528, "Bader_charge_e": 0.61}], "from_the_chosen_site_Å": 3.01, "film's_change": {"furthest_move": "O by 0.69 Å", "move_over_0.5_Å": "4 O, 1 Zn and 1 Ga", "bonds_broken": "3 Ga–O and 1 Zn–O", "bonds_made": "4 Ga–O and 1 Zn–O"}, "atoms_within_3.5_Å_xyz": "H -0.75 0.12 0.09; H 0.75 -0.12 -0.09; O 1.59 0.20 -0.50; Ga -1.75 0.78 -0.97; Ga 1.20 1.65 -1.61; O 0.34 -1.13 2.52; O -0.56 1.99 -1.87; O -0.19 -2.81 0.19; O 0.18 2.31 1.69; O -1.99 -0.80 -2.01; Zn -1.86 -2.27 -0.71; O -2.69 1.77 0.39; Ga 3.25 -0.40 0.23; Ga -1.56 2.72 1.45", "H's_wavenumbers_cm⁻¹": [3286, 1755, 1086, 842, 753, 585], "formation_energy_eV": {"r²SCAN": -0.34, "HSE06": -0.37, "DD-PBE0": -0.44, "HISS": -0.55, "HSE06, relaxed": -0.37}, "to_add_for_a_free_energy_eV": {"for its H, against 0.05 bar of H₂": {"100 °C": 0.75}}}], "notes": ["At charge 0, it settled outside the places or the bonding that were searched, and the values are for where it went."], "note_on_the_runs": "A run of rough relaxations has up to four, with the time of all and the steps of the longest.", "run_times": ["rough r²SCAN relaxations of a search, in our DFT code, 13 runs (174 to 176 atoms): 88 to 850 s each on 4 vCPUs (AMD EPYC, AMD EPYC 9755, Intel Xeon).", "relaxations with a learned potential, and not DFT (176 atoms): 7 s on one shared H100.", "r²SCAN relaxation and single point, in our DFT code, 3 runs (174 to 176 atoms): 347 to 357 s each on 8 vCPUs (AMD EPYC 9755, Intel Xeon).", "single points in HSE06, DD-PBE0, HISS, with the search for lower states, in our DFT code, 2 runs (174 to 176 atoms): 733 to 1,774 s each on 16 vCPUs (AMD EPYC, AMD EPYC 9755).", "HSE06 relaxation and single point, in our DFT code, 2 runs (174 to 176 atoms): 529 to 954 s each on 16 vCPUs (AMD EPYC 9755, Intel Xeon).", "r²SCAN force constants by finite differences, in our DFT code (176 atoms): 1,094 s on 8 vCPUs (AMD EPYC 9755).", "the molecule H₂ in each method, in our DFT code (2 atoms): 41 s on one H200.", "single points in r²SCAN, HSE06, DD-PBE0, HISS, with the search for lower states, in our DFT code (174 atoms): 7,914 s on 32 vCPUs (Intel Xeon).", "single points in HSE06, with the search for lower states, in our DFT code (174 atoms): 40 s on one H100."]}